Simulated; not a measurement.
{"formula": "Pu2H3Cl", "space_group": "P-3m1", "property": "magnetic ground state among collinear orders", "method": {"name": "r²SCAN", "program": "dft", "known_error": "On compounds of Ce, Yb and the actinides in our tests, it told rightly whether a magnet has a net moment or is an antiferromagnet in 29 of 41, and gave moments to 30 of 43 that have no magnetic order."}, "notes": ["The moments are spins alone, and a site's is that within a sphere whose radius is about 0.4 of its atom's shortest bond.", "A label such as H2 counts that element's sites, in the structure's order.", "The values with spin–orbit coupling rest on a further run, with no atom moved and the spins started along c. All the others leave it out. A small change in an actinide's spin doesn't show that the coupling matters little.", "A partly filled 5f shell has several states in r²SCAN, and a calculation can end in one that is up to 0.1 eV per atom above the lowest, with another gap and another ranking of the magnetic orders. In our tests, r²SCAN's volumes for metals with moments on plutonium ran from 6% too small to 10% too large.", "The moments on plutonium are the spins alone, without the orbital moment, which opposes the spin and is usually as large or larger. The real moments on plutonium, and their order, may be quite different, and in many such metals they vanish. With five 5f electrons plutonium's real moment is about 1 μB at most, and with six it is zero, so a larger spin here doesn't mean a larger real moment.", "DFT can miss strong correlation in the 5f bands of plutonium, so the real states at the Fermi level may be quite different.", "r²SCAN can give a metal moments that are too large, or that the real one lacks, and can choose the wrong order."], "caution": "Some of these results are doubtful; see the notes after them.", "structure": {"cell": {"a": 3.914, "c": 6.68}, "sites": [["Pu", "2d", "1/3", "2/3", 0.199], ["H", "1a", 0, 0, 0], ["H", "2d", "1/3", "2/3", 0.8481], ["Cl", "1b", 0, 0, 0.5]], "relaxed_in": "r²SCAN", "starting_structure": "a calculated one from the Alexandria database"}, "values": {"magnetic_order": "antiferromagnetic", "kind_of_order_is_decided_in_this_method": true, "net_moment_μB_per_formula_unit": 0.0, "site_moments_μB": {"Pu": [4.69, -4.69], "H2": [0.03, -0.03]}, "with_spin_orbit": {"sizes_of_spin_moments_μB": {"Pu": 4.49}}, "without_it_on_the_same_k_points": {"sizes_of_spin_moments_μB": {"Pu": 4.69}}, "list_of_orders": [{"order": "the ground state's order (spins opposed in none of the Pu–Pu pairs at 3.47 Å, all at 4.72 Å and all at 6.13 Å)", "energy_meV_per_magnetic_atom": -15.1}, {"order": "parallel spins", "energy_meV_per_magnetic_atom": 0}, {"order": "spins opposed in 1/3 of the Pu–Pu pairs at 3.47 Å, 1/3 at 4.72 Å and all at 6.13 Å", "energy_meV_per_magnetic_atom": 25}, {"order": "spins opposed in 1/3 of the Pu–Pu pairs at 3.47 Å, 2/3 at 4.72 Å and none at 6.13 Å", "energy_meV_per_magnetic_atom": 29}]}, "ground_state": {"method": "r²SCAN", "program": "dft", "energy_above_hull_meV_per_atom": 58}, "notes_on_the_results": {"notes": ["By their coarse meshes of k-points, the list's energies can be several meV off.", "Spins are parallel out to 3.91 Å, and opposed in all of the Pu–Pu pairs at 4.61 Å and in none at 5.24 Å. The spins form (001) layers 2.7 to 4.0 Å apart, two up and two down. The pairs that Cl bridges at over 140° are Pu–Cl–Pu at 6.05 Å (180°), all opposed.", "This is the lowest state found from eight collinear starts. The list's distances and energies, per Pu, are from rougher runs with fewer k-points, on the structure relaxed from parallel spins. With the two compared states relaxed and with the full k-points, this state lies 19.1 meV per Pu below parallel spins. The list leaves out further states, from +51 up."]}}